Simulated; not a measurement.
{"formula": "Ca2CoZrO6", "space_group": "P2_1/c", "property": "a calculation that gave no result", "of": {"calculation": "magnetocrystalline anisotropy", "settings": {"functional": "r2SCAN", "self-consistent": false}}, "method": {"name": "magnetocrystalline anisotropy, for the crystal as relaxed in r²SCAN+U (U = 2.3 eV on Co)", "program": "dft"}, "notes": ["The remaining notes are on the crystal's structure and ground state.", "In our tests on oxides, the gap in r²SCAN with a U missed measured ones by 0.5 eV on average, and was about as often too wide as too narrow.", "r²SCAN+U can choose the wrong magnetic order, or give one to a crystal that really has none."], "structure": {"cell": {"a": 5.41, "b": 5.489, "c": 9.36, "beta": 124.81}, "sites": [["Ca", "4e", 0.2377, 0.0439, 0.7483], ["Co", "2a", 0, 0, 0], ["Zr", "2d", 0.5, 0, 0.5], ["O", "4e", 0.1525, 0.2208, 0.4578], ["O", "4e", 0.2355, 0.6984, 0.4574], ["O", "4e", 0.3186, 0.0214, 0.2374]], "relaxed_in": "r²SCAN+U (U = 2.3 eV on Co)", "starting_structure": "a guess, made by putting other elements into a known structure and scaling its cell"}, "ground_state": {"method": "r²SCAN+U", "program": "dft", "energy_above_hull_meV_per_atom": 65, "magnetic_order": "antiferromagnetic"}, "notes_on_the_results": {"notes": ["The anisotropy is not settled, since in r²SCAN the spins don't keep the calculated order."]}, "run_times": {"this_calculation": ["r²SCAN single point with force-theorem magnetic anisotropy, stopped by an error, 3 runs (20 atoms, 48 k-points, spin-polarised): 60 s to 2.1 min each on 16 vCPUs (AMD EPYC), summing to 4.4 min.", "r²SCAN single point, 2 runs (20 atoms, spin-polarised): 51 s (48 k-points) and 3.9 min (64 k-points) on 16 vCPUs (AMD EPYC).", "Together these used 2.5 vCPU-hours."]}}